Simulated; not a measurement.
{"formula": "Sn2GeTe3", "space_group": "Pm", "property": "relaxed structure and formation energy", "method": {"name": "r²SCAN+rVV10", "program": "our DFT code"}, "notes": ["A learned potential took the relaxation's first steps, and DFT finished it. No distortion of lower symmetry was looked for, except any that an order of spins or orbitals brings, so the crystal may be unstable against one.", "The values with spin–orbit coupling rest on a further run, with no atom moved. All the others leave it out. In our tests on six compounds, our DFT code and VASP differed by 0.01 eV per atom on average in the coupling's effect on the formation energy.", "The hull is built from a list of measured and predicted phases of these elements, in the same method. Most of those were relaxed by a learned potential and then loosely by DFT, which in a few left the potential's cell as it was.", "A label such as Sn1 counts that element's sites, in the structure's order.", "The formation energy is relative to grey Sn, diamond Ge and trigonal Te.", "Its band edges weren't searched for again with spin–orbit coupling, so its gap with that may be too wide. Its two gaps alone don't show whether spin–orbit coupling has inverted the bands."], "caution": "Some of these results are doubtful; see the notes after them.", "structure": {"cell": {"a": 12.523, "b": 4.368, "c": 13.471, "beta": 91.91}, "sites": [["Sn", "1a", 0, 0, 0], ["Sn", "1a", 0.0003, 0, 0.6657], ["Sn", "1a", 0.0038, 0, 0.3346], ["Sn", "1a", 0.5011, 0, 0.6713], ["Sn", "1a", 0.5035, 0, 0.0046], ["Sn", "1a", 0.5062, 0, 0.3382], ["Sn", "1b", 0.2552, 0.5, 0.8269], ["Sn", "1b", 0.2573, 0.5, 0.1689], ["Ge", "1b", 0.2661, 0.5, 0.4959], ["Ge", "1b", 0.758, 0.5, 0.8208], ["Ge", "1b", 0.7598, 0.5, 0.1554], ["Ge", "1b", 0.7633, 0.5, 0.4884], ["Te", "1a", 0.2434, 0, 0.67], ["Te", "1a", 0.2441, 0, 0.0126], ["Te", "1a", 0.2476, 0, 0.3556], ["Te", "1a", 0.7442, 0, 0.684], ["Te", "1a", 0.7457, 0, 0.0186], ["Te", "1a", 0.7482, 0, 0.3516], ["Te", "1b", 0.4903, 0.5, 0.513], ["Te", "1b", 0.4973, 0.5, 0.8465], ["Te", "1b", 0.4996, 0.5, 0.1806], ["Te", "1b", 0.9851, 0.5, 0.8421], ["Te", "1b", 0.9873, 0.5, 0.1763], ["Te", "1b", 0.9871, 0.5, 0.5087]], "relaxed_in": "r²SCAN+rVV10", "before_relaxation": {"source": "a calculated one from the Alexandria database", "space_group": "Pm", "cell": {"a": 12.673, "b": 4.419, "c": 13.61, "beta": 91.57}, "sites": [["Sn", "1a", 0, 0, 0], ["Sn", "1a", 0.0003, 0, 0.6658], ["Sn", "1a", 0.0034, 0, 0.3345], ["Sn", "1a", 0.5012, 0, 0.671], ["Sn", "1a", 0.5033, 0, 0.0044], ["Sn", "1a", 0.5056, 0, 0.3378], ["Sn", "1b", 0.2557, 0.5, 0.8267], ["Sn", "1b", 0.2574, 0.5, 0.169], ["Ge", "1b", 0.266, 0.5, 0.4965], ["Ge", "1b", 0.7573, 0.5, 0.8206], ["Ge", "1b", 0.7593, 0.5, 0.1556], ["Ge", "1b", 0.7631, 0.5, 0.488], ["Te", "1a", 0.2441, 0, 0.6692], ["Te", "1a", 0.2447, 0, 0.0123], ["Te", "1a", 0.2477, 0, 0.3561], ["Te", "1a", 0.7449, 0, 0.6833], ["Te", "1a", 0.7462, 0, 0.0181], ["Te", "1a", 0.7485, 0, 0.3508], ["Te", "1b", 0.4902, 0.5, 0.5125], ["Te", "1b", 0.498, 0.5, 0.846], ["Te", "1b", 0.4997, 0.5, 0.1801], ["Te", "1b", 0.9847, 0.5, 0.8418], ["Te", "1b", 0.9867, 0.5, 0.1761], ["Te", "1b", 0.9868, 0.5, 0.5083]]}}, "values": {"formation_energy_eV_per_atom": -0.188, "energy_above_hull_meV_per_atom": 24, "cohesive_energy_eV_per_atom": 3.27, "band_gap_eV": 0.18, "gap_is_direct": true, "least_direct_gap_eV": 0.18, "density_g_per_cm3": 6.25, "volume_Å3_per_atom": 30.68, "magnetic_order": "none", "formation_energy_with_spin_orbit_eV_per_atom": -0.178, "band_gap_with_spin_orbit_eV": 0.12, "least_direct_gap_with_spin_orbit_eV": 0.12, "dimensions_of_bonding": 3, "is_polar": true, "nearest_neighbours_Å": {"Ge–Te": 2.81, "Sn–Te": 3.03}, "neighbours": {"Sn1, Sn2, Sn3, Sn4, Sn5 and Sn6": "6 Te at 3.03 to 3.25 Å [SnTe₆ octahedron, angles 82 to 96°]", "Sn7 and Sn8": "6 Te at 3.03 to 3.40 Å [SnTe₆ octahedron, uneven bonds, angles 82 to 95°]", "Ge1": "5 Te (1 at 2.81, 2 at 2.89 and 2 at 3.22 Å) [1 more Te at 3.50 Å]", "Ge2, Ge3 and Ge4": "6 Te (3 at 2.81 to 2.86 and 3 at 3.29 to 3.45 Å)", "Te1": "4 Sn (3 at 3.04 and 1 at 3.23 Å) and 2 Ge at 3.22 Å", "Te2": "6 Sn at 3.03 to 3.33 Å", "Te3": "2 Ge at 2.89 Å and 4 Sn (1 at 3.06, 1 at 3.25 and 2 at 3.34 Å)", "Te4, Te5 and Te6": "4 Ge (2 at 2.86 and 2 at 3.43 to 3.45 Å) and 2 Sn at 3.03 to 3.22 Å", "Te7": "2 Ge at 2.81 and 3.45 Å and 4 Sn (2 at 3.05 and 2 at 3.22 Å)", "Te8 and Te9": "5 Sn at 3.03 to 3.23 Å and 1 Ge at 3.29 Å", "Te10 and Te11": "1 Ge at 2.85 Å and 5 Sn at 3.05 to 3.40 Å", "Te12": "1 Ge at 2.81 Å and 4 Sn (2 at 3.04 and 2 at 3.22 Å)"}, "lowest_mixture_of_other_formulas": [{"formula": "SnTe", "space_group": "Fm-3m", "share_of_atoms": 0.667, "formation_energy_eV_per_atom": -0.283, "structure_is_from": "the Materials Project"}, {"formula": "GeTe", "space_group": "R-3m", "share_of_atoms": 0.333, "formation_energy_eV_per_atom": -0.069, "structure_is_from": "Alexandria"}], "energy_above_that_mixture_meV_per_atom": 24}, "notes_on_the_results": {"notes": ["With a gap as narrow as this crystal's, r²SCAN+rVV10 can put the wrong valley lowest, as it does in Ge.", "Through its 6 Te, each Sn shares edges with 6 to 11 Sn and 1 to 6 Ge, and corners with 2 to 6 Sn (Sn–Te–Sn 171 to 179°) and 0 to 4 Ge. Through its 5 Te, Ge1 shares edges with 6 Sn and 2 Ge, and corners with 8 Sn and 1 Ge (Ge–Te–Ge 170°). Through their 6 Te, Ge2 and Ge3 each share edges with 8 Sn and 4 Ge, and corners with 2 Sn and 4 Ge (Ge–Te–Ge 167 to 168°). Through its 6 Te, Ge4 shares edges with 8 Sn and 4 Ge, and corners with 5 Ge (Ge–Te–Ge 167 to 170°).", "Another structure of this formula, one from the Materials Project in space group P-3m1, lies 2 meV per atom below the crystal, which counts as a tie, and its volume is about 3% smaller.", "No moments survive from a start with parallel spins.", "The band gap is direct, at the zone-boundary point k = (0, 0.5, 0). Here k is in the reciprocal axes of the conventional cell.", "In r²SCAN+rVV10, a gap as narrow as this crystal's is often half the real one, or less."], "on_the_method": {"known_error": "On compounds with a large volume per atom in our tests, it missed measured formation enthalpies by 0.06 eV per atom and volumes by 1.7% on average. Its competing phases and elements may have used any of our builds. Put on one zero, their energies agreed within 0.13 meV per atom in nine of ten, but about one magnetic run in fifty ended in another state."}}, "run_times": {"relaxation_and_ground_state": ["The learned potential PET-MAD, first guess at the structure, which DFT may not use (24 atoms): 14 s on 4 vCPUs (AMD EPYC).", "Our DFT code, r²SCAN+rVV10 single point, 3 runs (24 atoms): from 12 s (20 k-points) to 38 s (60 k-points) on 16 vCPUs, summing to 76 s.", "Our DFT code, r²SCAN+rVV10 relaxation (24 atoms, 30 k-points, 8 steps): 78 s on 16 vCPUs (Intel Xeon).", "Our DFT code, r²SCAN+rVV10 single point with band energies, 3 runs (24 atoms, 36 k-points): from 49 s (bands at 5 k-points) to 96 s (bands at 67 k-points) on 16 vCPUs (Intel Xeon), summing to 3.6 min.", "Our DFT code, r²SCAN+rVV10+SOC single point with band energies (24 atoms, 20 k-points, bands at 12 k-points): 2.6 min on 16 vCPUs (Intel Xeon).", "Together these used 2.4 vCPU-hours."]}}